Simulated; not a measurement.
{"formula": "C14H8Cl2F4Hg2O2", "space_group": "Cc", "property": "relaxed structure and formation energy", "method": {"name": "r²SCAN+rVV10", "program": "dft", "known_error": "On molecular and organic crystals with hydrogen in our tests, none with a Hubbard U, it put 14 formation energies 0.1 eV per atom below their measured enthalpies, and made volumes 5% too small, on average. Its competing phases and elements may have used any of our builds. Put on one zero, their energies agreed within 0.13 meV per atom in nine of ten, but about one magnetic run in fifty ended in another state."}, "notes": ["The values with spin–orbit coupling rest on a further run, with no atom moved. All the others leave it out.", "The hull is built from a list of measured and predicted phases of these elements, in the same method. Most of those were relaxed by a learned potential and then loosely by DFT, which in a few left the potential's cell as it was.", "The formation energy leaves out zero-point energy, which matters with so much hydrogen.", "The cohesive energy is relative to free atoms, and not to free molecules.", "An organic compound can lie far above the hull and still keep, since its bonds change only over high barriers.", "The groups are judged by their atoms' distances, and leave out bonds to metals.", "A label such as Hg1 counts that element's sites, in the structure's order.", "Our list of phases has no other structure of this formula, so none was compared.", "In a crystal of molecules, the gap in r²SCAN+rVV10 was typically 35 to 45% narrower than by G₀W₀ in our tests."], "values": {"formation_energy_eV_per_atom": -0.405, "energy_above_hull_meV_per_atom": 326, "cohesive_energy_eV_per_atom": 4.78, "band_gap_eV": 3.78, "gap_is_direct": true, "least_direct_gap_eV": 3.78, "density_g_per_cm3": 3.19, "volume_Å3_per_atom": 12.28, "magnetic_order": "none", "formation_energy_with_spin_orbit_eV_per_atom": -0.406, "band_gap_with_spin_orbit_eV": 3.77, "least_direct_gap_with_spin_orbit_eV": 3.77, "covalent_groups_of_non_metals_per_formula_unit": {"C8H8O2": 1, "C6F4": 1}, "dimensions_of_bonding": 0, "is_polar": true, "nearest_neighbours_Å": {"H–C": 1.08, "C–O": 1.21, "C–F": 1.33, "C–C": 1.38, "Hg–C": 2.06, "Hg–Cl": 2.34}, "neighbours": {"Hg1 and Hg2": "1 C at 2.06 Å and 2 Cl (1 at 2.34 to 2.35 and 1 at 3.12 to 3.17 Å) [HgCCl₂, flat, with angles of 82 to 173°; more C from 2.92 Å]", "H1, H2, H3, H4, H5, H6, H7 and H8": "1 C at 1.08 to 1.09 Å", "C1, C2, C4 and C6": "1 F at 1.33 to 1.35 Å and 2 C at 1.38 to 1.39 Å", "C3 and C5": "2 C at 1.38 to 1.40 Å (119° apart) and 1 Hg at 2.06 Å", "C7": "3 H at 1.09 Å and 1 O at 1.44 Å", "C8": "2 O at 1.21 and 1.35 Å (123° apart) and 1 C at 1.48 Å", "C9": "3 C (2 at 1.40 and 1 at 1.48 Å)", "C10, C11, C12, C13 and C14": "1 H at 1.08 Å and 2 C at 1.39 to 1.40 Å (C–C–C 120°)", "O1": "1 C at 1.21 Å", "O2": "2 C at 1.35 and 1.44 Å (115° apart)", "Cl1": "1 Hg at 2.34 Å", "Cl2": "3 Hg (1 at 2.35, 1 at 3.12 and 1 at 3.17 Å)", "F1, F2, F3 and F4": "1 C at 1.33 to 1.35 Å"}, "shortest_distances_of_other_pairs_Å": {"Hg–F": 3.02, "Hg–O": 3.07, "Hg–Hg": 3.67}, "lowest_mixture_of_other_formulas": [{"formula": "(H3O)(HF)F", "space_group": "P2_1/c", "share_of_atoms": 0.438, "formation_energy_eV_per_atom": -1.46, "structure_is_from": "the Materials Project"}, {"formula": "C", "share_of_atoms": 0.438}, {"formula": "HgCl", "space_group": "I4/mmm", "share_of_atoms": 0.125, "formation_energy_eV_per_atom": -0.738, "structure_is_from": "the Materials Project"}], "energy_above_that_mixture_meV_per_atom": 326}, "structure": {"cell": {"a": 16.199, "b": 15.596, "c": 6.619, "beta": 109.9}, "sites": [["Hg", "4a", 0, 0.0777, 0], ["Hg", "4a", 0.1241, 0.1515, 0.5459], ["H", "4a", 0.1655, 0.4251, 0.9078], ["H", "4a", 0.2584, 0.4936, 0.0219], ["H", "4a", 0.2619, 0.4088, 0.8431], ["H", "4a", 0.2721, 0.1214, 0.147], ["H", "4a", 0.318, 0.3484, 0.5337], ["H", "4a", 0.3326, 0.0327, 0.4769], ["H", "4a", 0.3763, 0.2606, 0.8618], ["H", "4a", 0.3851, 0.103, 0.835], ["C", "4a", 0.0115, 0.26, 0.9108], ["C", "4a", 0.0237, 0.3474, 0.9409], ["C", "4a", 0.039, 0.2025, 0.0791], ["C", "4a", 0.0666, 0.378, 0.1463], ["C", "4a", 0.0825, 0.2332, 0.2867], ["C", "4a", 0.0956, 0.3207, 0.3165], ["C", "4a", 0.2367, 0.429, 0.9684], ["C", "4a", 0.2562, 0.291, 0.1203], ["C", "4a", 0.2927, 0.2402, 0.3201], ["C", "4a", 0.2963, 0.151, 0.3043], ["C", "4a", 0.3218, 0.2794, 0.5216], ["C", "4a", 0.3298, 0.1019, 0.4893], ["C", "4a", 0.3543, 0.23, 0.706], ["C", "4a", 0.3588, 0.1412, 0.6904], ["O", "4a", 0.2167, 0.2612, 0.9443], ["O", "4a", 0.272, 0.3754, 0.155], ["Cl", "4a", 0.1579, 0.0444, 0.8101], ["Cl", "4a", 0.439, 0.4412, 0.8976], ["F", "4a", -0.0056, 0.4016, 0.7764], ["F", "4a", 0.0792, 0.462, 0.178], ["F", "4a", 0.1363, 0.3537, 0.5123], ["F", "4a", 0.4702, 0.2676, 0.2084]], "relaxed_in": "r²SCAN+rVV10", "before_relaxation": {"source": "a measured one from the Crystallography Open Database", "space_group": "Cc", "cell": {"a": 16.49, "b": 15.841, "c": 6.79, "beta": 111.64}, "sites": [["Hg", "4a", 0, 0.0779, 0], ["Hg", "4a", 0.123, 0.148, 0.5505], ["H", "4a", 0.1791, 0.4239, 0.9363], ["H", "4a", 0.2633, 0.4829, 0.0329], ["H", "4a", 0.2646, 0.4045, 0.8854], ["H", "4a", 0.2794, 0.1262, 0.1775], ["H", "4a", 0.3213, 0.333, 0.5559], ["H", "4a", 0.3315, 0.0395, 0.4937], ["H", "4a", 0.3711, 0.2496, 0.849], ["H", "4a", 0.3818, 0.1078, 0.8201], ["C", "4a", 0.0143, 0.2581, 0.9218], ["C", "4a", 0.0278, 0.3441, 0.9572], ["C", "4a", 0.0382, 0.1995, 0.0878], ["C", "4a", 0.0679, 0.3735, 0.1616], ["C", "4a", 0.0829, 0.2302, 0.2945], ["C", "4a", 0.0961, 0.3142, 0.3299], ["C", "4a", 0.243, 0.425, 0.9933], ["C", "4a", 0.2601, 0.2914, 0.1368], ["C", "4a", 0.2972, 0.2371, 0.3415], ["C", "4a", 0.2986, 0.1507, 0.3148], ["C", "4a", 0.324, 0.2735, 0.5415], ["C", "4a", 0.3301, 0.0993, 0.5021], ["C", "4a", 0.3533, 0.2247, 0.7123], ["C", "4a", 0.3581, 0.1404, 0.6944], ["O", "4a", 0.2229, 0.2602, 0.9641], ["O", "4a", 0.276, 0.3704, 0.1808], ["Cl", "4a", 0.1567, 0.0461, 0.8155], ["Cl", "4a", 0.4411, 0.4449, 0.8865], ["F", "4a", 0.0001, 0.3997, 0.7971], ["F", "4a", 0.0818, 0.456, 0.2009], ["F", "4a", 0.1352, 0.3462, 0.5255], ["F", "4a", 0.4737, 0.2675, 0.219]]}}, "measured": ["Measured at 100 K: a = 16.490 Å, b = 15.841 Å, c = 6.790 Å and β = 111.64° (Yakovenko et al., Crystal Growth & Design, 2011; COD 4500962). The relaxed volume is 4.6% smaller. In the measured cell, the relaxed fractional coordinates put every atom but H within 0.18 Å of its measured place, and every H within 0.26 Å. A measured place of H is often rough, above all where it was found with X-rays, which hardly see H and put it too near the atom that it is bonded to. One C atom's 2 nearest O in the measured crystal lie at a mean of 1.25 Å, and in the relaxed one the same atoms lie at a mean of 1.28 Å. Either the calculation or the measurement may be at fault, since published coordinates are often much less sure than the cell."], "notes_on_the_results": {"notes": ["DFT reaches this structure both by itself and after a learned potential has taken the relaxation's first steps. No distortion of lower symmetry was looked for, except any that an order of spins or orbitals brings, so the crystal may be unstable against one.", "The strongest bonds, judged by their lengths, form separate C₈H₈O₂ and Hg₂C₆Cl₂F₄ groups, and the shortest contact between those is H–F at 2.28 Å. Between atoms other than H it is F–F at 2.73 Å.", "The formation energy is relative to solid Hg, H₂ molecules, graphite, O₂ molecules, Cl₂ molecules and F₂ molecules.", "No moments survive from a start with parallel spins.", "The band gap is direct, at the zone-boundary point k = (0, 1, 0). The valence bands are as high at Γ, to within 0.01 eV. Here k is in the reciprocal axes of the conventional cell."]}, "run_times": {"relaxation_and_ground_state": ["The learned potential PET-MAD, first guess at the structure, which DFT may not use (64 atoms): 47 s on 4 vCPUs (AMD EPYC).", "r²SCAN+rVV10 single point, 3 runs (64 atoms, 12 k-points): from 14 s to 39 s (spin-polarised) on 16 vCPUs (Intel Xeon), summing to 82 s.", "r²SCAN+rVV10 relaxation, 4 runs (64 atoms): from 35 s (18 k-points, 2 steps) to 2.1 min (12 k-points, 14 steps) on 16 vCPUs (Intel Xeon), summing to 4.9 min.", "r²SCAN+rVV10 single point with band energies, 2 runs (64 atoms, 18 k-points): 34 s (bands at 10 k-points) and 61 s (bands at 40 k-points) on 16 vCPUs (Intel Xeon).", "r²SCAN+rVV10+SOC single point with band energies (64 atoms, 12 k-points, bands at 9 k-points): 1.8 min on 16 vCPUs (Intel Xeon).", "Together these used 2.6 vCPU-hours."]}}